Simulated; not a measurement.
{"series": "The resistance of the (10-13) twin boundary in WC type conductors", "what_changes": "the conductor, and with it any crystal structure and the boundary's lowest form, such as which element lies on its plane", "about": "These values are gathered from the members' own records, and the series may have further members that aren't given here. A pair of members is compared in the methods that have both. The methods disagree on it if two put it in opposite orders, each by more than any stated margin, and it's otherwise too close to tell if one is within that margin. Signs are counted likewise. A percentage is null where the mean size is within the margin. Agreement between methods doesn't show that they're right.", "quantities": [{"quantity": "the specific resistance at 300 K, in fΩ m²", "methods_and_checks": [{"for": ["MoP (WC type)"], "about": "Landauer transmission from plane-wave DFT, in r²SCAN, PBEsol and LAK (the meta-GGA of Lebeda, Aschebrock and Kümmel), across one flat, ordered boundary that r²SCAN relaxed from potentials' proposals. The resistance leaves out the perfect crystals' ballistic one. We found no usable measurement of the resistance of a boundary or fault in such a compound. On elemental metals' clean boundaries this method missed its lab check, as in earlier studies, since real polycrystals resisted up to several times as much."}, {"for": ["TaN (WC type)", "WC (WC type)"], "about": "Landauer transmission from plane-wave DFT, in r²SCAN, PBEsol, LAK (the meta-GGA of Lebeda, Aschebrock and Kümmel) and PBEsol+SOC (with spin–orbit coupling), across one flat, ordered boundary that r²SCAN relaxed from potentials' proposals. The resistance leaves out the perfect crystals' ballistic one. We found no usable measurement of the resistance of a boundary or fault in such a compound. On elemental metals' clean boundaries this method missed its lab check, as in earlier studies, since real polycrystals resisted up to several times as much."}], "members": [{"member": "MoP (WC type)", "note": "In the transmission's longer slab r²SCAN leaves a force of 0.10 eV/Å on a relaxed atom.", "r²SCAN": 1.5, "PBEsol": 1.42, "LAK": 1.58}, {"member": "TaN (WC type)", "note": "In r²SCAN, PBEsol, LAK and PBEsol+SOC: a crystal has few channels. In PBEsol+SOC: a crystal's potential in the slab strays from its bulk's by over 0.15 eV somewhere, so the slab may be too short. In PBEsol+SOC: the program warned of cutoff below recommended.", "r²SCAN": 90.7, "PBEsol": 45.6, "LAK": 106.0, "PBEsol+SOC": 187.0}, {"member": "WC (WC type)", "note": "In the transmission's longer slab r²SCAN leaves a force of 0.12 eV/Å on a relaxed atom.", "r²SCAN": 9.53, "PBEsol": 9.07, "LAK": 10.0, "PBEsol+SOC": 9.63}], "agreement": {"margin": 0.02, "all methods": {"on_each_member's_sign": {"agree": 3, "disagree": 0}, "on_each_pair's_order": {"agree": 3, "disagree": 0}}, "PBEsol against r²SCAN": {"on_each_member's_sign": {"agree": 3, "disagree": 0}, "on_each_pair's_order": {"agree": 3, "disagree": 0}, "mean_difference": -15.2, "mean_absolute_difference_as_percent_of_the_mean_size": 44.9, "mean_absolute_difference_in_changes_between_members_as_percent_of_their_mean_size": 50.5}, "LAK against r²SCAN": {"on_each_member's_sign": {"agree": 3, "disagree": 0}, "on_each_pair's_order": {"agree": 3, "disagree": 0}, "mean_difference": 5.28, "mean_absolute_difference_as_percent_of_the_mean_size": 15.6, "mean_absolute_difference_in_changes_between_members_as_percent_of_their_mean_size": 17.1}, "PBEsol+SOC against r²SCAN": {"on_each_member's_sign": {"agree": 2, "disagree": 0}, "on_each_pair's_order": {"agree": 1, "disagree": 0}, "mean_difference": 48.2, "mean_absolute_difference_as_percent_of_the_mean_size": 96.2, "mean_absolute_difference_in_changes_between_members_as_percent_of_their_mean_size": 118.5}}}]}